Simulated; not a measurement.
{"formula": "AgFeCl5", "space_group": "C2/c", "property": "magnetic ordering temperature, exchange couplings and magnons", "method": {"name": "r²SCAN+U+rVV10 (U = 2.5 eV on Fe) fit to collinear orders' energies, with a classical Monte Carlo", "program": "The DFT code and UppASD 6.0.2", "known_error": "On oxides and fluorides with a U it was mostly too low, and came within a quarter of the measured ordering temperature for 7 of 9 in our first test but only 1 of 11 in a second, where it gave 0.1 to 2 times the measured one, and it was far too high for a ferromagnetic iodide."}, "notes": ["These values belong to the calculated collinear order, which may well not be the real one, and another order would have others.", "The couplings are from the energies of collinear orders, with the relaxed crystal held. 16 runs were made, in cells of up to 28 atoms. The k-meshes have 30 to 63 points.", "The Curie–Weiss temperature is much rougher than an ordering temperature, and can have the wrong sign where couplings compete.", "With the same couplings, quantum spins S would have mean-field and Curie–Weiss temperatures (S + 1)/S times as large as these classical ones.", "With a U the couplings and magnons may still be too strong. Classical spins order too low, which can hide that in the temperature.", "The remaining notes are on the crystal's structure and ground state.", "In our tests on five chlorides and bromides, the gap in r²SCAN with a U was up to 1.5 eV too narrow.", "r²SCAN+U+rVV10 can choose the wrong magnetic order, or give one to a crystal that really has none."], "caution": "Some of these results are doubtful; see the notes after them.", "values": {"neel_temperature_K": null}, "structure": {"cell": {"a": 9.305, "b": 9.638, "c": 9.409, "beta": 119.38}, "sites": [["Ag", "4a", 0, 0, 0], ["Fe", "4e", 0, 0.4175, 0.25], ["Cl", "4e", 0, 0.9345, 0.25], ["Cl", "8f", 0.0317, 0.2956, 0.458], ["Cl", "8f", 0.2082, 0.4284, 0.8437]], "relaxed_in": "r²SCAN+U+rVV10 (U = 2.5 eV on Fe)", "starting_structure": "a calculated one from the Alexandria database"}, "ground_state": {"method": "r²SCAN+U+rVV10", "program": "dft", "energy_above_hull_meV_per_atom": 66, "magnetic_order": "antiferromagnetic"}, "notes_on_the_results": {"notes": ["The fit is too poor for any of the figures below to be given as a value. Such a misfit comes from couplings of more than two spins, from orbitals that are filled differently in different orders, or from longer couplings than could be fitted.", "They are fitted to E = −Σ J e·e over pairs of unit vectors, so a positive J favours parallel spins. There are 7 couplings, out to 9.4 Å, which take in those of longer bonds. Of the couplings, 2 are too small to tell from none, and taken as none. The fit has no separate term for 2 bonds within that reach, the shortest at 8.70 Å, so their couplings are either missing or taken in by others. The fit misses the energies by 2.0 meV per spin, where those energies span 30 meV per spin. The spins are Fe 4.9 μB, by the orders' net moments.", "The chief couplings in meV, each with the first atom's number of such neighbours and how their spins lie: Fe–Fe −6.00 (2 at 4.97 Å, opposed), −2.40 (4 at 6.70 Å, half opposed), +4.97 (2 at 8.26 Å, parallel), −3.38 (2 at 9.30 Å, opposed), +3.37 (2 at 9.41 Å, parallel).", "All of one atom's couplings add up to: Fe +35.4 meV. In such a sum each counts as positive where it favours this order. In the model, parallel spins lie 24 meV per spin above this order, with the structure held.", "Cooled in UppASD, the model ends in a spiral or canted state, 0.33 meV per spin below this order. That gain is 1.8% of the cooled state's energy. In that state the Fe–Fe pairs at 6.70 Å that are parallel in this order have a mean cosine of −0.14, and the Fe–Fe pairs at 6.70 Å that are opposed in this order have a mean cosine of −0.09. The gain is under twice what the fit misses its own energies by, so it doesn't show which state is really lower.", "In a classical Monte Carlo (UppASD) the cooled state orders at 84 K, against 140 K in mean field. That state isn't the collinear order that was calculated. The order's stiffness depends on distant couplings, which stand in for all longer ones, so the Monte Carlo's figure is rough. The Curie–Weiss temperature is −45 K for these classical spins.", "The remaining notes are on the crystal's structure and ground state.", "The crystal's relaxation moved far from the starting structure."]}, "run_times": {"this_property": ["r²SCAN+U+rVV10 single point, 16 runs (spin-polarised): from 17 s (14 atoms, 63 k-points) to 1.8 min (28 atoms, 30 k-points) on 16 vCPUs (Intel Xeon), summing to 11 min.", "UppASD, classical Heisenberg Monte Carlo temperature scan with the model's ground state (4 spins and 24 couplings per cell, supercells of some thousands of spins): 1.9 min on 16 vCPUs (AMD EPYC).", "Together these used 3.5 vCPU-hours."]}}